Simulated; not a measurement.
{"formula": "Pb7Br2F12", "space_group": "P-6", "property": "band gap", "method": {"name": "HSE06, without phonons or spin–orbit coupling, but for the values that name the coupling", "program": "dft", "known_error": "In our tests on ten halides of Tl or Pb, HSE06 without spin–orbit coupling missed the measured gap by 0.3 eV on average, either way."}, "notes": ["The change that spin–orbit coupling makes to the gap is from HSE06 made self-consistent with it.", "In our tests on five halides of Tl or Pb, HSE06's gap with the coupling was 0.4 to 1.0 eV narrower than the measured one."], "structure": {"cell": {"a": 10.349, "c": 4.011}, "sites": [["Pb", "1a", 0, 0, 0], ["Pb", "3j", 0.4099, 0.0993, 0], ["Pb", "3k", 0.1062, 0.7133, 0.5], ["Br", "1c", "1/3", "2/3", 0], ["Br", "1f", "2/3", "1/3", 0.5], ["F", "3j", 0.1165, 0.276, 0], ["F", "3j", 0.4337, 0.3852, 0], ["F", "3k", 0.0402, 0.4247, 0.5], ["F", "3k", 0.2049, 0.1267, 0.5]], "relaxed_in": "r²SCAN", "starting_structure": "a measured one from the Crystallography Open Database"}, "values": {"band_gap_eV": 5.2, "gap_type": "indirect, but nearly direct", "valence_top_at": "A", "conduction_bottom_at": "M", "least_direct_gap_eV": 5.22, "least_direct_gap_at": "M", "band_gap_with_spin_orbit_eV": 4.66, "gap_type_with_spin_orbit": "indirect", "least_direct_gap_with_spin_orbit_eV": 4.76}, "ground_state": {"method": "r²SCAN", "program": "dft", "energy_above_hull_meV_per_atom": 0, "band_gap_eV": 4.53, "band_gap_with_spin_orbit_eV": 4.01, "magnetic_order": "none"}, "run_times": {"this_property": ["HSE06 single point with band energies, 2 runs (21 atoms): 29 s (16 k-points, bands at 1 k-point) and 41 s (20 k-points, bands at 5 k-points) on 16 vCPUs (AMD EPYC).", "HSE06+SOC single point with band energies (21 atoms, 16 k-points, bands at 1 k-point): 2.8 min on 32 vCPUs (AMD EPYC).", "Together these used 1.8 vCPU-hours."]}}